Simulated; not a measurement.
{"step": "Ta(CH3)3Cl2* + H* → Ta(CH3)3Cl* + HCl*", "covered_by": "H*, 21 in the cell, or 13.8 a nm²", "face": "TaSi₂(10-12)", "about": "Part of a network of reactions for the thermal atomic layer deposition of TaSi2 on itself. The slab was cut from the crystal at rev-vdW-DF2's lattice (a = 4.800, c = 6.586 Å), and is 7.6 Å thick, with its lowest 52% of atoms held and Si outermost. In rev-vdW-DF2 it had the lowest surface energy of 24 endings of 6 low-index faces that aren't polar, each in its smallest cell, at chemical potentials midway between those of the film's equilibria with its two neighbouring solids. In rev-vdW-DF2's tests of this slab with Cl, CO and an adatom, a finer k-mesh than the energies' moved an energy of adsorption by up to 0.009 eV (0.6%), a wider cell (where the site was the same) by 0.01 eV (0.7%), and more held layers by 0.06 eV (3.8%), where the percentages are of those energies' mean size.", "method": "Plane-wave PAW DFT in our DFT code. rev-vdW-DF2 made the structures and vibrations, from starts that learned potentials proposed, and r²SCAN+rVV10, optB88-vdW and RPBE are single points on those structures. optB88-vdW is close kin to rev-vdW-DF2, so their agreement shows little. RPBE has no dispersion, so it binds large fragments too weakly, to the slab and to each other. A star marks what is adsorbed. Energies are electronic, with no zero-point energy unless they say so. PET-MAD ran with D3 dispersion. The slab is Ta27Si60, with its lowest 45 atoms held, in a cell of 1.53 nm² by 27.5 Å, with a dipole correction. Its k-mesh is 2×2 shifted for structures and 3×3 shifted for energies, which are extrapolated from a Gaussian smearing of 0.2 eV. Each energy had a search for lower electronic states. rev-vdW-DF2's also tested for a magnet, and the other methods have spin only where it found one. In a bond or a structure the slab's atoms are marked (s) and the layer's (l), and z is from the slab's highest atom under the layer alone. Atoms count as bonded within 1.22 times the sum of their covalent radii plus 0.1 Å, and hollows of different stacking aren't told apart. Wavenumbers are with the slab held still, so by the reduced mass the stretch of a bond to one of its atoms is too low, by up to about half where that atom is much the lighter. The layer is held still too, so the stretch of a heavy atom's bond to one of its light atoms can be several times too low. The layer's copies are spectators, and whatever the equation names is added to them. Every structure has that same count, which stay whole on the slab but are arranged anew, and its energy is taken against the layer alone, as its own search arranged it, which needn't be the lowest way. What is added can squeeze the spectators into the rest of a small cell, which can cost more than on a wide face at this coverage. Only a metal atom that is added, bare or in a complex, may bond to spectators, and not if one of its ligands is their like. Any other bond to one counts as another species, and so as another step. Whether such a layer would form, or last at a process's temperature, isn't tested here. Each reactant and product is at its lowest found, in a cell of its own with the whole layer. But Ta(CH3)3Cl2* was sought by landing the free molecule, so a lower form may lie behind a barrier. A path may pass through such a form, and the values still count from the given one.", "the_layer_alone_in_rev-vdW-DF2": {"copies_by_their_bonds": {"H to 1 Si and 1 Ta": 13, "H to 1 Si": 7, "H to 2 Ta": 1}}, "search": "The learned potential PET-MAD began 18 scans and 40 guesses with the bonds half made, tried tops in 80 further arrangements of the spectators, and refined the lowest. DFT tried 2 of its lowest paths, and a lower one may exist. Moves between sites, of the spectators too, are taken to be faster than the step.", "known_errors": ["Against 15 barriers of small molecules on Ru, Rh, Ir and NiAl, derived from measurements (three are those of functionals that match molecular beams, one of them RPBE), the mean absolute error was 0.41 eV (46% of the mean size) in rev-vdW-DF2, 0.50 (55%) in r²SCAN+rVV10, 0.35 (39%) in optB88-vdW and 0.16 (18%) in RPBE. On average rev-vdW-DF2 put the 7 from the gas 0.56 eV (77%) too low, the 5 splittings on the surface 0.29 eV (31%) too low and the 3 recombinations 0.28 eV (22%) too high. In rev-vdW-DF2, 29 differences between them of over 0.2 eV (0.87 on average) were 58% off, and 86% had the right sign. So rev-vdW-DF2 missed our pass mark (0.2 eV and 25%, with differences under 50% off and 85% right in sign). RPBE met it. Trends between faces are barely tested. No measured case had a halogen, a precursor or a large ligand, or was on Mo or a silicide.", "In all 26 whole reactions that were checked against tabulated enthalpies (of metal halides, carbonyls and RuO₄), all four methods put the way from the gaseous precursor to the film too far uphill, by a mean 1.6 to 1.9 eV a molecule (47% to 57% of the mean size). Their spread doesn't show this error, and how it's shared among the steps is unknown.", "That check is of clean faces. Among spectators only two values were checked, water's binding among O on Ru and CO's barrier to burning among O on Rh (with 0.44 of a layer, against the measured 0.5), and the mean absolute error was 0.18 eV (20% of the mean size) in rev-vdW-DF2, 0.33 (37%) in r²SCAN+rVV10, 0.18 (21%) in optB88-vdW and 0.27 (30%) in RPBE. These are too few for a pass.", "A lower arrangement may exist. A fragment that is no step's reactant has seldom had such a start.", "Of 161 random states and tops on covered faces, a search twice as long from another seed found one lower by over 0.1 eV for 29 (18%), by 1.12 eV at most, and only a higher one for 25. It found one for 1 of the 2 that had none.", "In 14 random cases with no spin in the narrower cells, VASP's r²SCAN+rVV10 gave the saddles' heights over their two ends within 0.008 eV of this program's on average (1.0% of their mean size), and 0.04 eV at worst."], "outcome": "The top is a saddle that was converged on DFT's forces, with a negative curvature along its mode. DFT relaxations from its two sides gave the structures before and after it. Those could stop at 0.05 eV/Å, so either may be a shelf and no true minimum.", "top_above_the_reactants_eV": {"covered": {"rev-vdW-DF2": 2.1, "r²SCAN+rVV10": 2.22, "optB88-vdW": 2.17, "RPBE": 2.22, "range": "0.12 eV, 6% of their mean size (0.12 eV without RPBE)"}, "clean": {"rev-vdW-DF2": 1.37, "r²SCAN+rVV10": 1.47, "optB88-vdW": 1.35, "RPBE": 1.15}}, "rise_of_the_top_from_the_clean_face_eV": {"rev-vdW-DF2": 1.67, "r²SCAN+rVV10": 1.69, "optB88-vdW": 1.44, "RPBE": 0.82, "range": "0.87 eV, 62% of their mean size (0.25 eV without RPBE)", "signs": "agree"}, "rates": {"about": "By transition-state theory, at kT/h over the highest in free energy of the top and the two sides, with no tunnelling, diffusion or count of equivalent paths. Where two fragments meet, a constant is per site, and is to be multiplied by both coverages. The adsorbate's atoms vibrate harmonically on a rigid slab, with imaginary modes and those under 50 cm⁻¹ raised to that, which understates the entropy of what is loosely bound. They leave out the layer's own vibrations and the entropy of its arrangements. The products apart have no energy here, so no rise to them is counted.", "°C": [200, 300, 400], "forward": {"rev-vdW-DF2_zero_point_change_to_the_top_eV": -0.12, "rev-vdW-DF2_prefactor_over_the_top_at_300_°C_per_s": "1.1e+13", "log10_rate_constant_per_s": {"rev-vdW-DF2": [-8.1, -4.3, -1.7], "r²SCAN+rVV10": [-9.4, -5.4, -2.6], "optB88-vdW": [-8.9, -5.0, -2.3], "RPBE": [-9.5, -5.5, -2.6], "range": [1.4, 1.2, 0.9], "range_without_RPBE": [1.3, 1.1, 0.9]}}}, "in_rev-vdW-DF2": {"apart": {"Ta(CH3)3Cl2*": "it lies clear of the slab", "H*": "H to 1 Si and 1 Ta"}, "along_the_path": {"before": {"eV_against_the_top_on_the_structures_mesh": -1.9, "parting_Ta1–Cl14_Å": 2.32, "forming_Cl14–H16_Å": 3.03, "bonded": "H to 1 Si"}, "top": {"eV_against_the_top_on_the_structures_mesh": 0.0, "parting_Ta1–Cl14_Å": 3.67, "forming_Cl14–H16_Å": 1.38, "bonded": "no bond to the slab; Ta to a spectator's H"}, "after": {"eV_against_the_top_on_the_structures_mesh": -0.11, "parting_Ta1–Cl14_Å": 4.69, "forming_Cl14–H16_Å": 1.33, "bonded": "no bond to the slab; Ta to a spectator's H"}}, "at_the_top": {"bonds_to_the_slab_Å": "none, and the nearest contact is 2.12 Å", "own_bonds_Å": {"Ta1–C2": 2.1, "Ta1–C6": 2.11, "Ta1–C10": 2.12, "Ta1–Cl15": 2.27, "Cl14–H16": 1.38}, "bader_charge_e": 0.37, "bader_charges_e": {"Ta1": 2.18, "C2": -0.5, "C6": -0.49, "C10": -0.49, "Cl14": -0.4, "Cl15": -0.52}, "work_function_eV": {"the_layer_alone": 4.7, "with_it": 4.03}, "moment_of_the_cell_μB": 0.22, "wavenumbers_cm-1": "52i 17 20 29 55 67 69 97 100 117 133 144 155 176 185 191 214 374 438 467 480 483 490 503 512 515 543 554 639 1142 1144 1147 1330 1331 1335 1337 1352 1359 1681 2884 2887 2907 2957 2959 2983 2984 2996 2997", "to_the_nearest_spectators_Å": ["Ta1–H(l) 2.18", "H3–H(l) 2.09", "H8–H(l) 2.44"], "structure_Å": "Ta1 0.00 0.00 2.90; C2 0.83 1.85 2.34; H3 0.27 2.44 1.59; H4 1.85 1.65 1.94; H5 0.94 2.45 3.26; C6 -1.87 -0.72 2.24; H7 -2.48 -0.99 3.13; H8 -1.72 -1.63 1.64; H9 -2.44 0.01 1.64; C10 -0.45 0.35 4.94; H11 0.46 0.68 5.48; H12 -1.23 1.13 5.07; H13 -0.81 -0.58 5.41; Cl14 -2.47 2.71 2.98; Cl15 1.57 -1.63 2.93; H16 -2.41 2.99 1.63; H(l) -0.01 -0.16 0.73; H(l) 0.03 1.69 -0.34; H(l) -3.15 -1.85 -0.32"}}, "notes": ["Ta(CH3)3Cl2* is bound differently on the clean face (Ta to 3 Si and 3 Ta; C to 1 Si; C to 1 Ta; H to 1 Ta; Cl to 1 Ta (×2)), so the two faces' values are of unlike states.", "The two faces' tops are bound in unlike ways, so their difference includes a change of path."], "notes_on_the_results": {"doubts": ["H*, with the layer, moves an atom of the slab by about 0.98 Å, so it doesn't simply lie on the face as that was cut."]}, "run_times": ["a search for a fragment's layers with the learned potential PET-MAD (123 atoms): 3,215 s on 16 vCPUs (AMD EPYC).", "anneals by molecular dynamics, and relaxations with a learned potential, and not DFT (108 atoms): 115 s on one shared H100.", "relaxations with a learned potential, and not DFT (108 atoms): 1 s on one shared H100.", "rev-vdW-DF2 relaxation of a slab in our DFT code, 5 runs (108 atoms): 78 to 351 s each on 16 vCPUs (AMD EPYC, Intel Xeon).", "rev-vdW-DF2 single point on a slab in our DFT code, with a search for lower electronic states, 3 runs (108 atoms): 32 to 241 s each on 16 vCPUs (AMD EPYC).", "a search for a fragment's poses with the learned potential PET-MAD (102 atoms): 1,146 s on 16 vCPUs (AMD EPYC).", "a search for a step's saddles with the learned potential PET-MAD, 2 runs (103 to 124 atoms): 2,069 to 2,986 s each on 16 vCPUs (Intel Xeon).", "a search for a fragment's poses among spectators with the learned potential PET-MAD (123 atoms): 1,249 s on 16 vCPUs (Intel Xeon).", "rev-vdW-DF2 search for a saddle and its ends in our DFT code, with the learned potential PET-MAD choosing the steps (124 atoms): 3,629 s on 16 vCPUs (Intel Xeon).", "r²SCAN+rVV10 single point on a slab in our DFT code, with a search for lower electronic states (108 atoms): 228 s on 16 vCPUs (AMD EPYC).", "optB88-vdW single point on a slab in our DFT code, with a search for lower electronic states (108 atoms): 122 s on 16 vCPUs (Intel Xeon).", "RPBE single point on a slab in our DFT code, with a search for lower electronic states (108 atoms): 64 s on 16 vCPUs (AMD EPYC).", "rev-vdW-DF2 single point on a slab in our DFT code, with a search for lower electronic states (124 atoms): 377 s on 32 vCPUs (Intel Xeon).", "r²SCAN+rVV10 single point on a slab in our DFT code, with a search for lower electronic states (124 atoms): 529 s on 32 vCPUs (Intel Xeon).", "optB88-vdW single point on a slab in our DFT code, with a search for lower electronic states (124 atoms): 1,088 s on 32 vCPUs (Intel Xeon).", "RPBE single point on a slab in our DFT code, with a search for lower electronic states (124 atoms): 360 s on 32 vCPUs (Intel Xeon).", "rev-vdW-DF2 force constants of an adsorbate by finite differences in our DFT code, 3 runs (124 atoms): 1,554 to 2,166 s each on 16 vCPUs (Intel Xeon)."]}